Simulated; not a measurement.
{"formula": "AgInSe2", "space_group": "I-42d", "property": "relaxed structure and ground state", "method": {"name": "BEEF-vdW", "program": "VASP 6.6.1", "in_general": "The crystal is relaxed with density functional theory in VASP, a plane-wave PAW code, using BEEF-vdW, a nonlocal van der Waals functional that was trained on molecules, solids and surfaces, with spin. DFT starts from a learned potential's guess (PET-MAD or PET-OMat) where that lies near the starting structure, and from the starting structure too where the guess goes far. A few collinear magnetic orders are tried wherever a moment survives, and the relaxation keeps the starting symmetry unless such an order lowers it. All this is at 0 K, for perfectly ordered crystals, without zero-point energy, spin–orbit coupling or a Hubbard U. VASP gives the energies, forces and stresses, and our own optimiser moves the atoms and the cell, with the stress corrected for the finite cutoff."}, "values": {"volume_Å3_per_atom": 29.86, "density_g_per_cm3": 5.29, "formation_energy_eV_per_atom": -0.417, "band_gap_eV": 0.0, "magnetic_order": "none"}, "structure": {"cell": {"a": 6.282, "c": 12.108}, "sites": [["Ag", "4a", 0, 0, 0], ["In", "4b", 0, 0, 0.5], ["Se", "8d", 0.2579, 0.25, 0.125]], "relaxed_in": "BEEF-vdW", "starting_structure": "a measured one from the Crystallography Open Database", "before_relaxation": {"space_group": "I-42d", "cell": {"a": 6.104, "c": 11.712}, "sites": [["Ag", "4a", 0, 0, 0], ["In", "4b", 0, 0, 0.5], ["Se", "8d", 0.2585, 0.25, 0.125]]}}, "measured": ["Measured at an unlisted temperature: a = 6.104 Å and c = 11.712 Å (Japanese Journal of Applied Physics 19, 85, 1980; COD 1509409). The relaxed volume is 9.5% larger. In the measured cell, the relaxed fractional coordinates put every atom within 0.01 Å of its measured place."], "notes_on_the_results": {"notes": ["Relaxed AgInSe₂: space group I-42d, 8 atoms in the primitive cell, 29.86 Å³ per atom, 5.29 g/cm³", "Neighbours: Ag has 4 Se at 2.72 Å [AgSe₄ tetrahedron]. In has 4 Se at 2.66 Å [InSe₄ tetrahedron]. Se has 2 In at 2.66 Å and 2 Ag at 2.72 Å.", "Formation energy: −0.417 eV per atom, from fcc Ag (space group Fm-3m), tetragonal In (space group I4/mmm) and trigonal Se (space group P3_121).", "Magnetism: no moments. No lower state came from starting with parallel spins.", "Band gap (BEEF-vdW): none, or under 0.05 eV, as the valence and conduction bands touch or nearly do. They are at most 0.01 eV apart, and the search goes no further. The density of states at the Fermi level, averaged over about 0.1 eV, is under 0.02 per eV per atom."]}, "run_times": {"this_calculation": ["VASP, BEEF-vdW single point, 4 runs (8 atoms): from 29 s (3×3×3 k-mesh, spin-polarised, light settings) to 1.7 min (200 k-points) on 16 vCPUs, summing to 4.4 min.", "The learned potential PET-OMat, finite-difference Hessian to precondition DFT's relaxation (8 atoms): 9 s on 4 vCPUs (AMD EPYC).", "VASP, BEEF-vdW relaxation (8 atoms, 5×5×5 k-mesh, 3 steps): 2.0 min on 16 vCPUs (AMD EPYC).", "VASP, BEEF-vdW single point with band energies (8 atoms, 200 k-points, bands at 268 k-points): 8.5 min on 16 vCPUs (AMD EPYC).", "Together these used 4.0 vCPU-hours."]}}